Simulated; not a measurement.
{"formula": "TiTe", "space_group": "P-6m2", "property": "plasma frequency and Fermi velocity", "method": {"name": "r²SCAN", "program": "The DFT code and BoltzTraP2 26.3.1", "known_error": "In our tests on 28 metals, its plasma frequencies missed the measured ones by 13% in the median and were mostly too high, most of all in the magnets Fe and FeSn, at 1.7 and 2.6 times the measured."}, "notes": ["BoltzTraP2 interpolated the bands from 370 irreducible k-points. The sums over the Fermi surface are at 300 K, without spin–orbit coupling. The plasma frequency is Drude's, unscreened. All electrons are taken to have one mean free path λ, which isn't calculated. Correlations that make electrons heavier are left out."], "caution": "Some of these results are doubtful; see the notes after them.", "structure": {"cell": {"a": 3.673, "c": 3.636}, "sites": [["Ti", "1a", 0, 0, 0], ["Te", "1d", "1/3", "2/3", 0.5]], "relaxed_in": "r²SCAN", "starting_structure": "a calculated one from the Open Quantum Materials Database"}, "values": {"plasma_frequency_eV": 1.09, "rms_fermi_velocity_1e5_m_per_s": 1.97, "resistivity_times_mean_free_path_1e-16_ohm_m2": 94.7, "lowest_plasma_frequency_eV": 1.03, "highest_plasma_frequency_eV": 1.21, "resistivity_times_mean_free_path_along_best_axis_1e-16_ohm_m2": 80.9, "resistivity_times_mean_free_path_along_worst_axis_1e-16_ohm_m2": 104}, "ground_state": {"method": "r²SCAN", "program": "dft", "energy_above_hull_meV_per_atom": 111, "magnetic_order": "none"}, "notes_on_the_results": {"notes": ["The plasma frequency is 1.03 eV in the ab plane and 1.21 along c, with a root mean square of 1.09. On their own k-mesh, these sums have 0.25 states per eV and atom at the Fermi level.", "The resistivity times λ is 104 × 10⁻¹⁶ Ω m² in the ab plane and 80.9 along c, with a harmonic mean of 94.7.", "In this method it has few carriers, whose number rests on a slight overlap of the bands, so these figures are only rough.", "The remaining notes are on the crystal's structure and ground state.", "Another structure of this formula, one built by analogy with a form of ZrTe, in space group Pnma, lies 68 meV per atom below the crystal."]}, "run_times": {"this_property": ["r²SCAN single point with band energies, 3 runs (2 atoms, 11×11×11 k-mesh): from 7 s (bands at 147 k-points) to 9 s (bands at 320 k-points) on 4 vCPUs (AMD EPYC), summing to 24 s.", "BoltzTraP2, band interpolation and Boltzmann transport, 2 runs (2 atoms, 3 bands): 4 s (147 irreducible k-points) and 4 s (370 irreducible k-points) on 4 vCPUs (AMD EPYC).", "Together these used 2.1 vCPU-minutes."]}}